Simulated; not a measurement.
{"material": "amorphous SiO₂/largely crystalline HfO₂ with an oxide layer of Nb, at 10.9×10¹⁴ cations/cm²", "family": "thinner and thicker dipole layers between amorphous silica and largely crystalline hafnia", "design": {"dopant": "Nb", "codopant": null, "share": 50, "cations": 12}, "added_cations_1e14_per_cm2": {"Nb": 10.88}, "method": "Learned potentials made this structure. NEP89 quenched the two films, and PET-MAD relaxed them, and then, with every mass set to 25 u, melted the middle of the stack at 5000 K, held it at 3200 K for 4.5 ps, cooled it to 1400 K in 9 ps and then to 100 K, and relaxed it. r²SCAN at 500 eV (PAW, Γ point, dipole correction) then relaxed it for up to 12 steps, towards 0.12 eV/Å. Atoms tagged 0 stayed where the potentials put them, and those tagged 2 moved as one body. The undoped stacks' and crystalline oxides' values were calculated beforehand in the DFT code, with the same PAW files. A threshold shift is the vacuum step of a blank, which is the same stack with a layer of HfO₂, less this stack's. The blank's layer has as many cations as this one. What HSE06 adds to the blank is taken from a blank with eight. No cell was tested for whether bonds still join the silica to the hafnia.", "check_against_measurements": "At this dose the method failed its check. With La, Al and Y, mean shifts from the blank were 0.37 V off, where predicting no shift gives 0.29, though the three came out in the measured order. From the stack with no layer, which wasn't the check's zero, they were 0.20 V off. The measured values were interpolated or scaled from other doses, and the other elements and quantities are unchecked at this one. No measured shift was compared for Nb.", "limits": "There is no silicon channel, gate metal or fixed charge, and the layer was put at the interface by hand. The potentials have no explicit long-range electrostatics. PET-MAD's energies favour large dipoles more than r²SCAN's do, so it probably exaggerates differences between layers. The slab's free faces can set its gap. The melt's height is fixed by an assumed volume for each oxide, which the added thickness mostly repeats.", "note": "This is one small glass. Its step scatters from glass to glass by 0.6 to 1.2 V, depending on the layer, so only the mean of many is a prediction. A state's shares are as the DFT code divides it among the atoms, and another division would give other shares.", "zero_of_the_shifts": "The blank only adds HfO₂ to HfO₂, which should shift nothing, yet its vacuum step lies 0.41 ± 0.05 V from that of the stack with no layer, for an unknown cause. So the zero of these shifts is unsure by about that much, and those from the blank were mostly more negative than the measured ones.", "threshold_shift_of_all_cells_V": {"mean": -0.447, "standard_error": 0.063, "cells": 127, "mean_from_the_stack_with_no_layer": -0.03}, "r2SCAN": {"vacuum_step_hafnia_less_silica_eV": -1.898, "slab_gap_eV": 3.207, "highest_filled_state_shares": {"O": 0.96, "Si": 0.01, "Hf": 0.01, "Nb": 0.02}, "lowest_empty_state_shares": {"O": 0.32, "Si": 0.0, "Hf": 0.02, "Nb": 0.65}, "threshold_shift_V": 0.841, "largest_force_left_eV_per_angstrom": 0.832, "dopants": {"Nb": {"effective_coordination_number": 5.04, "oxygen_bond_angstrom": 1.94, "share_of_its_oxygens_on_Si": 0.13, "share_of_its_oxygens_on_Hf": 0.55}}, "Si_O_Si_bridges": 45, "oxygens_on_one_Si": 6, "O_O_bonds": 0}, "structure_from_the_learned_potentials": {"cell_angstrom": [10.5, 10.5, 31.0], "elements": "O Si O O Si O O O Si O O O Si Si O O Si O O Si Si Si O O O O O O O Si Si O O Si O Si Si O Si O O O O O O O Si O O Si O Si O Si O Si O O O Si O O O Si O O Si Si O O O O O O Hf O O Hf O Hf O Hf O O Hf O O O O O O Hf O O Hf Hf O O Hf O Hf O O O O O O Hf Hf Hf O Hf O Hf Hf O Hf O O O O Hf O O O Hf Hf O O Hf O O O Hf O O Hf O O O Hf O O O Nb O O O O O O Nb Nb O Nb O O O O O O Nb O Nb O O O Nb O O O Nb O O Nb O O O Nb O O Nb Nb O O O", "tags": "111010011110011110000000011011011100110100001000111110100110100100001011222122221211212122112121111122112111112221121122112212211222121112221221111111111111111111111111111111111111111111", "positions_angstrom": [[3.564, 4.75, 15.589], [8.339, 9.67, 11.83], [5.921, 6.122, 9.0], [5.727, 4.44, 7.19], [4.318, 7.887, 13.094], [9.86, 3.636, 5.79], [4.069, 10.345, 7.528], [7.532, 7.514, 10.233], [0.826, 2.227, 11.756], [6.861, 3.865, 9.543], [5.629, 7.512, 12.241], [3.89, 1.062, 5.186], [5.192, 7.603, 5.974], [6.19, 1.017, 10.799], [0.522, 5.812, 10.19], [3.143, 5.845, 9.105], [1.607, 6.44, 9.174], [2.062, 2.992, 5.539], [9.553, 6.292, 5.948], [6.739, 4.906, 8.347], [4.602, 10.347, 5.983], [10.162, 10.208, 6.416], [0.714, 2.523, 7.726], [4.682, 3.587, 5.102], [3.867, 2.398, 7.444], [8.133, 8.251, 12.591], [2.238, 1.57, 12.174], [0.279, 1.008, 5.618], [8.862, 2.271, 8.895], [8.397, 8.544, 9.279], [3.622, 2.554, 5.825], [1.773, 7.964, 9.736], [4.838, 1.269, 11.668], [7.147, 7.218, 11.809], [6.201, 0.14, 6.151], [4.479, 6.776, 8.818], [3.028, 8.364, 10.675], [0.373, 1.571, 10.298], [4.22, 1.172, 8.47], [3.15, 1.439, 9.645], [7.399, 4.626, 5.214], [4.439, 8.884, 5.276], [8.222, 4.952, 7.661], [5.248, 6.187, 5.179], [5.68, 1.092, 9.235], [1.017, 6.368, 7.655], [5.783, 4.693, 5.597], [9.318, 7.638, 8.283], [3.061, 7.592, 12.103], [10.469, 4.872, 11.377], [3.007, 9.889, 11.069], [3.32, 0.94, 11.185], [10.315, 2.188, 13.031], [8.778, 4.847, 6.114], [6.832, 10.126, 11.326], [7.301, 9.563, 6.653], [8.658, 9.953, 5.875], [1.155, 3.796, 11.545], [6.958, 0.997, 14.168], [10.303, 7.266, 7.039], [7.412, 2.046, 11.134], [10.142, 0.188, 7.97], [4.367, 7.405, 7.344], [8.137, 3.07, 10.103], [7.586, 9.566, 8.256], [0.325, 8.695, 6.385], [10.347, 1.604, 8.737], [0.586, 2.57, 6.11], [9.161, 4.056, 10.843], [6.732, 8.081, 6.251], [9.154, 9.459, 10.415], [4.38, 8.024, 9.842], [8.765, 9.443, 23.884], [5.266, 6.72, 24.083], [1.766, 8.194, 25.469], [8.799, 2.509, 20.467], [3.508, 1.798, 25.893], [0.012, 0.358, 24.363], [5.259, 4.191, 23.886], [0.012, 5.607, 24.37], [7.134, 0.068, 22.271], [5.268, 8.193, 25.473], [10.12, 9.53, 18.118], [7.498, 6.451, 15.099], [7.014, 0.356, 24.37], [10.326, 6.7, 18.269], [7.011, 1.796, 25.898], [7.049, 5.387, 22.134], [0.016, 9.489, 25.836], [1.764, 6.72, 24.081], [6.974, 8.078, 21.695], [8.717, 4.038, 21.782], [1.762, 1.47, 24.077], [3.505, 10.497, 22.27], [8.76, 2.943, 25.474], [1.963, 4.087, 21.755], [5.272, 2.484, 20.151], [8.171, 3.496, 14.101], [3.576, 1.244, 20.639], [6.006, 4.839, 19.813], [1.76, 2.942, 25.47], [7.019, 9.49, 25.846], [0.084, 1.534, 18.693], [6.958, 2.837, 22.058], [3.515, 7.05, 25.893], [8.948, 5.331, 20.154], [0.155, 2.887, 21.984], [7.003, 1.322, 20.664], [8.699, 9.222, 21.727], [1.917, 2.546, 18.076], [0.012, 1.795, 25.894], [3.513, 5.607, 24.368], [8.764, 6.72, 24.082], [1.678, 9.214, 21.802], [6.034, 3.354, 18.318], [8.762, 1.473, 24.081], [8.82, 0.637, 17.883], [1.356, 7.955, 20.083], [3.518, 9.492, 25.844], [0.017, 7.047, 25.897], [1.877, 2.706, 20.183], [7.068, 6.616, 20.109], [5.271, 9.44, 23.888], [5.264, 1.469, 24.084], [3.296, 8.025, 21.796], [8.766, 8.194, 25.471], [7.013, 5.605, 24.371], [10.47, 5.407, 22.202], [9.661, 5.177, 15.719], [3.513, 0.356, 24.367], [7.003, 4.238, 25.847], [1.77, 9.441, 23.883], [1.651, 0.276, 20.578], [5.26, 2.944, 25.472], [5.099, 7.279, 20.324], [10.343, 0.144, 22.203], [5.138, 8.972, 21.767], [8.754, 4.192, 23.889], [7.017, 7.046, 25.898], [1.76, 4.191, 23.887], [5.324, 4.045, 21.691], [0.005, 4.238, 25.843], [3.508, 4.241, 25.844], [8.748, 0.1, 20.15], [5.338, 0.166, 14.624], [4.707, 0.318, 16.427], [1.726, 5.584, 20.343], [7.15, 1.643, 18.562], [4.378, 1.824, 14.365], [4.291, 8.169, 16.757], [6.314, 8.983, 15.206], [0.032, 1.488, 20.666], [4.022, 2.963, 15.857], [8.892, 7.788, 20.211], [8.787, 1.618, 14.113], [7.093, 7.049, 18.032], [3.64, 5.301, 22.13], [10.451, 8.024, 22.111], [9.342, 8.14, 15.951], [9.194, 1.263, 15.892], [3.404, 8.77, 19.103], [9.54, 5.001, 17.525], [7.47, 5.745, 12.398], [8.511, 5.319, 13.977], [3.142, 0.871, 18.606], [3.396, 6.218, 18.205], [1.809, 9.488, 16.731], [7.377, 8.046, 16.406], [3.878, 3.302, 17.931], [0.52, 4.004, 17.878], [4.357, 9.487, 13.51], [0.261, 8.199, 17.104], [1.634, 6.99, 16.076], [7.934, 4.169, 17.84], [10.441, 6.685, 20.648], [7.645, 9.652, 17.345], [5.836, 3.124, 16.353], [4.086, 7.007, 14.409], [3.438, 9.778, 17.506], [5.297, 10.469, 20.443], [2.311, 2.154, 16.201], [3.209, 6.995, 19.877], [3.389, 6.599, 16.147], [3.596, 2.798, 21.989], [9.029, 0.105, 12.916], [10.07, 5.55, 12.807]]}, "structure_after_r2SCAN": {"cell_angstrom": [10.5, 10.5, 31.0], "elements": "O Si O O Si O O O Si O O O Si Si O O Si O O Si Si Si O O O O O O O Si Si O O Si O Si Si O Si O O O O O O O Si O O Si O Si O Si O Si O O O Si O O O Si O O Si Si O O O O O O Hf O O Hf O Hf O Hf O O Hf O O O O O O Hf O O Hf Hf O O Hf O Hf O O O O O O Hf Hf Hf O Hf O Hf Hf O Hf O O O O Hf O O O Hf Hf O O Hf O O O Hf O O Hf O O O Hf O O O Nb O O O O O O Nb Nb O Nb O O O O O O Nb O Nb O O O Nb O O O Nb O O Nb O O O Nb O O Nb Nb O O O", "tags": "111010011110011110000000011011011100110100001000111110100110100100001011222122221211212122112121111122112111112221121122112212211222121112221221111111111111111111111111111111111111111111", "positions_angstrom": [[4.192, 4.732, 15.402], [8.392, 9.588, 11.767], [5.907, 6.106, 9.008], [5.727, 4.44, 7.19], [4.341, 7.807, 12.909], [9.86, 3.636, 5.79], [4.069, 10.345, 7.528], [7.54, 7.466, 10.18], [0.913, 2.214, 11.69], [6.892, 3.886, 9.56], [5.637, 7.248, 12.146], [3.89, 1.062, 5.186], [5.192, 7.603, 5.974], [6.243, 0.982, 10.745], [0.546, 5.829, 10.183], [3.149, 5.854, 9.122], [1.616, 6.445, 9.155], [2.062, 2.992, 5.539], [9.553, 6.292, 5.948], [6.739, 4.906, 8.347], [4.602, 10.347, 5.983], [10.162, 10.208, 6.416], [0.714, 2.523, 7.726], [4.682, 3.587, 5.102], [3.867, 2.398, 7.444], [8.11, 8.19, 12.537], [2.313, 1.58, 12.17], [0.279, 1.008, 5.618], [8.862, 2.257, 8.878], [8.389, 8.522, 9.25], [3.622, 2.554, 5.825], [1.758, 7.992, 9.642], [4.892, 1.18, 11.62], [7.189, 7.109, 11.744], [6.201, 0.14, 6.151], [4.479, 6.776, 8.818], [3.003, 8.384, 10.585], [0.414, 1.54, 10.271], [4.22, 1.172, 8.47], [3.174, 1.446, 9.652], [7.399, 4.626, 5.214], [4.439, 8.884, 5.276], [8.222, 4.952, 7.661], [5.248, 6.187, 5.179], [5.707, 1.096, 9.195], [1.017, 6.368, 7.655], [5.783, 4.693, 5.597], [9.318, 7.638, 8.283], [3.051, 7.528, 11.966], [10.548, 4.829, 11.335], [2.918, 9.886, 11.042], [3.36, 0.91, 11.172], [10.395, 2.169, 12.944], [8.778, 4.847, 6.114], [6.903, 10.094, 11.262], [7.301, 9.563, 6.653], [8.658, 9.953, 5.875], [1.257, 3.774, 11.455], [7.094, 0.928, 13.886], [10.303, 7.266, 7.039], [7.444, 2.026, 11.108], [10.142, 0.188, 7.97], [4.367, 7.405, 7.344], [8.163, 3.068, 10.09], [7.586, 9.566, 8.256], [0.325, 8.695, 6.385], [10.347, 1.604, 8.737], [0.586, 2.57, 6.11], [9.242, 4.005, 10.811], [6.732, 8.081, 6.251], [9.205, 9.383, 10.368], [4.383, 8.071, 9.793], [9.072, 9.163, 23.493], [5.572, 6.44, 23.692], [2.073, 7.914, 25.078], [9.129, 2.127, 20.114], [3.814, 1.518, 25.502], [0.319, 0.078, 23.972], [5.566, 3.91, 23.496], [0.319, 5.326, 23.979], [7.472, -0.234, 21.901], [5.575, 7.913, 25.083], [10.655, 9.208, 17.559], [7.431, 6.193, 14.974], [7.32, 0.076, 23.979], [10.573, 6.381, 18.076], [7.318, 1.516, 25.507], [7.375, 5.052, 21.754], [0.322, 9.209, 25.445], [2.07, 6.439, 23.69], [7.287, 7.781, 21.428], [9.04, 3.671, 21.4], [2.069, 1.19, 23.686], [3.812, 10.186, 21.869], [9.066, 2.662, 25.083], [2.225, 3.675, 21.365], [5.564, 2.108, 19.803], [8.244, 3.367, 13.969], [3.876, 0.887, 20.231], [6.298, 4.447, 19.469], [2.067, 2.662, 25.08], [7.326, 9.209, 25.456], [0.372, 1.153, 18.342], [7.274, 2.503, 21.669], [3.822, 6.77, 25.502], [9.28, 4.906, 19.736], [0.453, 2.572, 21.636], [7.327, 0.962, 20.288], [9.006, 8.884, 21.384], [2.126, 2.178, 17.686], [0.319, 1.515, 25.503], [3.82, 5.327, 23.977], [9.071, 6.44, 23.691], [2.023, 8.865, 21.435], [6.307, 2.924, 17.982], [9.069, 1.193, 23.69], [9.134, 0.159, 17.581], [1.767, 7.507, 19.809], [3.824, 9.212, 25.454], [0.324, 6.767, 25.506], [2.135, 2.295, 19.833], [7.352, 6.232, 19.866], [5.578, 9.16, 23.497], [5.57, 1.189, 23.693], [3.62, 7.661, 21.642], [9.073, 7.913, 25.08], [7.32, 5.325, 23.98], [10.702, 5.118, 21.84], [9.712, 4.988, 15.621], [3.82, 0.076, 23.976], [7.31, 3.958, 25.457], [2.076, 9.161, 23.493], [1.939, -0.112, 20.184], [5.566, 2.664, 25.082], [5.453, 6.878, 20.13], [10.654, -0.155, 21.841], [5.437, 8.634, 21.372], [9.061, 3.912, 23.499], [7.324, 6.766, 25.508], [2.067, 3.911, 23.496], [5.646, 3.672, 21.278], [0.312, 3.958, 25.453], [3.815, 3.961, 25.454], [9.104, -0.298, 19.769], [5.576, -0.072, 14.415], [4.956, -0.062, 16.19], [1.898, 5.105, 19.976], [7.441, 1.218, 18.218], [4.556, 1.646, 14.18], [5.223, 7.656, 16.743], [6.652, 8.921, 14.872], [0.361, 1.129, 20.299], [4.259, 2.822, 15.567], [9.158, 7.404, 19.927], [8.898, 1.478, 13.962], [7.482, 6.522, 17.84], [3.939, 5.04, 21.442], [10.781, 7.731, 21.744], [9.413, 7.642, 15.753], [9.355, 0.988, 15.69], [3.889, 8.469, 19.126], [9.688, 4.642, 17.42], [7.605, 5.651, 12.298], [8.607, 5.153, 13.885], [3.386, 0.49, 18.212], [3.665, 5.955, 18.097], [2.534, 8.589, 16.549], [7.291, 7.671, 16.261], [4.091, 2.974, 17.624], [0.698, 3.644, 17.622], [4.508, 9.399, 13.228], [0.478, 7.635, 16.684], [1.856, 6.33, 15.954], [8.153, 3.68, 17.552], [10.736, 6.354, 20.286], [7.901, 9.156, 17.241], [6.075, 2.682, 16.048], [4.012, 7.118, 14.322], [3.97, 9.26, 17.449], [5.645, 10.15, 20.058], [2.473, 2.108, 15.78], [3.517, 6.445, 19.844], [3.717, 6.412, 16.032], [3.891, 2.483, 21.611], [9.222, -0.012, 12.789], [10.187, 5.473, 12.784]]}, "run_times": ["melt and quench of 2 cells with the learned potential PET-MAD, 64 runs (186 atoms): 3,165 to 6,610 s each on 4 vCPUs (AMD EPYC, Intel Xeon).", "r²SCAN relaxation, 128 runs (186 atoms): 113 to 1,153 s each on 16 vCPUs (AMD EPYC, Intel Xeon).", "HSE06 single point, 4 runs (186 atoms): 591 to 1,228 s each on 16 vCPUs (AMD EPYC, Intel Xeon)."]}